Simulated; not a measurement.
{"formula": "C12H23NO6", "space_group": "P1", "property": "band gap", "method": {"name": "HSE06, without phonons or spin–orbit coupling, but for the values that name the coupling", "program": "dft", "known_error": "In our tests on crystals of molecules or rare-gas atoms, HSE06's gap was 2 to 4.6 eV narrower than our G₀W₀'s and 3.8 narrower than one measured band gap, though 0.3 above one edge of absorption."}, "notes": ["Coordinates of k are in the reciprocal axes of the conventional cell."], "structure": {"cell": {"a": 5.723, "b": 7.646, "c": 8.489, "alpha": 71.27, "beta": 86.24, "gamma": 85.94}, "sites": [["C", "1a", 0, 0, 0], ["C", "1a", 0.014, 0.4862, 0.8862], ["C", "1a", 0.1794, 0.1764, 0.7284], ["C", "1a", 0.2033, 0.5688, 0.3499], ["C", "1a", 0.2195, 0.2365, 0.3655], ["C", "1a", 0.2895, 0.3738, 0.4471], ["C", "1a", 0.5517, 0.3658, 0.4696], ["C", "1a", 0.6906, 0.9134, 0.2403], ["C", "1a", 0.7432, 0.2409, 0.0434], ["C", "1a", 0.7512, 0.0343, 0.0647], ["C", "1a", 0.7915, 0.8492, 0.5186], ["C", "1a", 0.8824, 0.3248, 0.8774], ["H", "1a", 0.0193, 0.8794, 0.9578], ["H", "1a", 0.0155, 0.5736, 0.3325], ["H", "1a", 0.0293, 0.2301, 0.3718], ["H", "1a", 0.1268, 0.9859, 0.0954], ["H", "1a", 0.2351, 0.6656, 0.4158], ["H", "1a", 0.317, 0.5704, 0.9135], ["H", "1a", 0.2945, 0.098, 0.4257], ["H", "1a", 0.2942, 0.6129, 0.2276], ["H", "1a", 0.2788, 0.2816, 0.2345], ["H", "1a", 0.3988, 0.8385, 0.8551], ["H", "1a", 0.5058, 0.9406, 0.274], ["H", "1a", 0.5924, 0.466, 0.5295], ["H", "1a", 0.5663, 0.3032, 0.0405], ["H", "1a", 0.6171, 0.693, 0.9037], ["H", "1a", 0.6168, 0.2281, 0.5424], ["H", "1a", 0.6418, 0.4032, 0.3467], ["H", "1a", 0.6091, 0.8741, 0.5582], ["H", "1a", 0.6272, 0.0095, 0.9821], ["H", "1a", 0.7117, 0.7666, 0.2487], ["H", "1a", 0.7646, 0.3775, 0.7742], ["H", "1a", 0.8258, 0.7006, 0.5398], ["H", "1a", 0.8328, 0.2609, 0.1455], ["H", "1a", 0.909, 0.8929, 0.5932], ["O", "1a", 0.1595, 0.341, 0.6097], ["O", "1a", 0.2383, 0.4538, 0.9054], ["O", "1a", 0.314, 0.0464, 0.7189], ["O", "1a", 0.4506, 0.7166, 0.931], ["O", "1a", 0.8387, 0.9525, 0.3501], ["O", "1a", 0.9096, 0.6336, 0.8818], ["N", "1a", 0.0316, 0.169, 0.8599]], "relaxed_in": "r²SCAN+rVV10", "starting_structure": "a measured one from the Crystallography Open Database"}, "values": {"band_gap_eV": 6.21, "gap_type": "indirect, but nearly direct", "valence_top_at": "Γ", "conduction_bottom_at": "zone-boundary point k = (0, 0.5, 0.5)", "least_direct_gap_eV": 6.22, "least_direct_gap_at": "Γ", "band_gap_with_spin_orbit_eV": 6.21}, "ground_state": {"method": "r²SCAN+rVV10", "program": "dft", "energy_above_hull_meV_per_atom": 129, "band_gap_eV": 4.99, "magnetic_order": "none"}, "notes_on_the_results": {"notes": ["Spin–orbit coupling doesn't change the gap in r²SCAN on this structure, and so is taken not to change HSE06's.", "The remaining notes are on the crystal's structure and ground state.", "Its volume ends 6% smaller than in the measured structure from which it began. The calculation leaves out thermal and zero-point expansion."]}, "run_times": {"this_property": ["HSE06 single point with band energies (42 atoms, 18 k-points, bands at 6 k-points): 39 s on 16 vCPUs (Intel Xeon).", "r²SCAN single point, 2 runs (42 atoms): 7 s (24 k-points) and 13 s (120 k-points) on 16 vCPUs.", "r²SCAN single point with band energies, 2 runs (42 atoms, 24 k-points): 13 s (bands at 37 k-points) and 31 s (bands at 125 k-points) on 16 vCPUs (Intel Xeon).", "r²SCAN+SOC single point with band energies (42 atoms, 24 k-points, with a search for the band edges over many further k-points): 1.9 min on 16 vCPUs (Intel Xeon).", "Together these used 58 vCPU-minutes.", "Of these, the runs added for a study of the band edges with spin–orbit coupling (methods run: r²SCAN, r²SCAN+SOC) used 48 vCPU-minutes.", "A calculation may also rest on runs that weren't added for it."]}}